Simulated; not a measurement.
{"formula": "CuGa2AsS2", "space_group": "I-4m2", "property": "point defect", "of": {"defect": "Ga on Cu's site"}, "method": {"name": "HSE06 supercell at one k-point, with the atoms held where r²SCAN left them after a search in PBEsol, and corrected for its size", "program": "VASP 6.6.1, with our DFT code for the band gap and the permittivities, and pydefect 0.10.1 for the correction"}, "notes": ["Charges from +2 to −2 were calculated, in a supercell of 54 atoms whose images lie 11.5 Å apart. There, at one mean-value k-point, away from Γ, VASP relaxed 20 defect structures with PBEsol, and then, with r²SCAN, the best at each charge that the defect held. A relaxation stops, often at its first step in the second functional, once it is predicted to gain under 4 meV more in the first or 8 meV in the second, and that gain is counted. One that runs out of steps may have up to 50 meV left. The size correction (after Kumagai and Oba) uses a static permittivity of 9.9 to 11.4 by axis, from our DFT code's perturbation theory with r²SCAN. That functional gives this crystal a direct gap of only 0.40 eV, so the permittivity is a rough one, from a coarse k-mesh that avoids the points of high symmetry.", "Only the nearest neighbours are listed, so longer bonds may be left out.", "A shallow level's depth isn't the hybrid's own, since the model takes its mass and permittivity from the study in r²SCAN.", "The remaining notes are on the crystal's structure and ground state.", "r²SCAN puts Cu's and Ag's filled d levels too high, so such a compound's gap is typically 0.6 to 1.1 eV too narrow, and can close."], "values": {"host_band_gap_eV": 1.16, "stable_charges": [2, 1, 0], "transition_levels": [{"charges": "+2/+1", "above_valence_band_eV": 1.1, "below_conduction_band_eV": 0.07, "kind": "shallow donor"}, {"charges": "+1/0", "above_valence_band_eV": 1.15, "below_conduction_band_eV": 0.02, "kind": "shallow donor"}]}, "structure": {"cell": {"a": 3.841, "c": 16.24}, "sites": [["Cu", "2a", 0, 0, 0], ["Ga", "4e", 0, 0, 0.3393], ["As", "2c", 0, 0.5, 0.25], ["S", "4f", 0, 0.5, 0.5782]], "relaxed_in": "r²SCAN", "starting_structure": "a calculated one, made by putting other elements into a structure from the Materials Project or the Crystallography Open Database and relaxing it with the learned potential PET-OMat"}, "ground_state": {"method": "r²SCAN", "program": "our DFT code", "energy_above_hull_meV_per_atom": 39, "magnetic_order": "none"}, "notes_on_the_results": {"notes": ["VASP then ran HSE06 on three of the defect's structures and on the perfect cell, with the atoms held. Those are the states that were stable in r²SCAN or might become so, and the hybrid hasn't tested any other charge. The valence-band top is the perfect cell's highest level, moved by r²SCAN's step from its k-point to the true top, and the gap of 1.2 eV is HSE06's by our DFT code.", "As the Fermi level rises through the gap, the defect's charge goes from +2 to +1, then 0. (+2/+1) is shallow: no deeper state of its electron was found, and a hydrogen-like model with a calculated band mass of 0.14 free-electron masses binds it by roughly 0.065 eV. (+1/0) is shallow: no deeper state of its electron was found, and a hydrogen-like model with a calculated band mass of 0.14 free-electron masses binds it by roughly 0.016 eV. No negative state was found to be stable in the gap.", "Counting from the valence-band top, the study from r²SCAN's energies, in the same gap, has (+2/+1) shallow, about 0.065 eV from the conduction-band bottom by a hydrogen-like model; (+1/0) shallow, about 0.016 eV from the conduction-band bottom by a hydrogen-like model.", "At a charge of +2, it has 4 S at 2.31 Å, where Cu had 4 S at 2.30 Å."], "on_the_method": {"known_error": "This sort of defect wasn't checked systematically, but donors' levels deeper than 0.1 eV were 0.3 eV from measured ones on average, and anion vacancies' 0.5 eV."}}, "run_times": {"this_property": ["Our DFT code, r²SCAN single point (6 atoms, 72 k-points): 6 s on 4 vCPUs (AMD EPYC).", "Our DFT code, HSE06 single point (6 atoms, 147 k-points): 26 s on 16 vCPUs (AMD EPYC).", "Our DFT code, r²SCAN single point with band energies (6 atoms, 144 k-points, bands at 4 k-points): 7 s on 4 vCPUs (AMD EPYC).", "Our DFT code, r²SCAN DFPT permittivity and Born charges with their ground state (6 atoms, 64 k-points): 2.8 min on 4 vCPUs (AMD EPYC).", "Our DFT code, r²SCAN DFPT Γ-point phonons with their ground state (6 atoms, 64 k-points): 12 min on 4 vCPUs (AMD EPYC).", "pydefect, finite-size charge corrections, 24 runs: 2 to 3 s each on 4 vCPUs (AMD EPYC), summing to 53 s.", "Its runs, timed or not, include those on the perfect crystal, and the semilocal search for the defect's structures."]}}